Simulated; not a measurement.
{"formula": "MgS", "space_group": "Fm-3m", "property": "point defect", "of": {"defect": "interstitial H"}, "method": {"name": "HSE06 supercell at one k-point, with the atoms held where r²SCAN left them after a search in PBEsol, and corrected for its size", "program": "VASP 6.6.1, with our DFT code for the band gap and the permittivities, and pydefect 0.10.1 for the correction", "known_error": "This sort of defect wasn't checked systematically, but donors' levels deeper than 0.1 eV were 0.3 eV from measured ones on average, and anion vacancies' 0.5 eV."}, "notes": ["Charges from +1 to −1 were calculated, in a supercell of 54 atoms whose images lie 11.0 Å apart. There, at one mean-value k-point, away from Γ, VASP relaxed nine defect structures with PBEsol, and then, with r²SCAN, the best at each charge that the defect held. A relaxation stops, often at its first step in the second functional, once it is predicted to gain under 4 meV more in the first or 8 meV in the second, and that gain is counted. One that runs out of steps may have up to 50 meV left. The size correction (after Kumagai and Oba) uses a static permittivity of 14.5.", "Only the nearest neighbours are listed, so longer bonds may be left out.", "The remaining notes are on the crystal's structure and ground state.", "The gap in r²SCAN is typically 20 to 30% too narrow, by our tests."], "caution": "Some of these results are doubtful; see the notes after them.", "values": {"host_band_gap_eV": 3.81, "stable_charges": null, "transition_levels": [{"charges": "+1/-1", "above_valence_band_eV": null, "below_conduction_band_eV": null}]}, "structure": {"cell": {"a": 5.204}, "sites": [["Mg", "4a", 0, 0, 0], ["S", "4b", 0.5, 0.5, 0.5]], "relaxed_in": "r²SCAN", "starting_structure": "a measured one from the Crystallography Open Database"}, "ground_state": {"method": "r²SCAN", "program": "our DFT code", "energy_above_hull_meV_per_atom": 0, "magnetic_order": "none"}, "notes_on_the_results": {"notes": ["VASP then ran HSE06 on three of the defect's structures and on the perfect cell, with the atoms held. Those are the states that were stable in r²SCAN or might become so, and the hybrid hasn't tested any other charge. The valence-band top is the perfect cell's highest level, moved by r²SCAN's step from its k-point to the true top, and the gap of 3.8 eV is HSE06's by our DFT code.", "As the Fermi level rises through the gap, the defect's charge seems to go from +1 to −1. (+1/−1) isn't settled: at a charge of 0, the study in r²SCAN, with self-interaction taken out, traps its electron, and the hybrid binds it less than that study does, and by under 0.6 eV if at all, on a structure from that study. Whatever that state's energy, the charges +1 and −1 cross 2.87 eV above the valence-band top and 0.93 eV below the conduction-band bottom, so the donor level is at least that deep. The charge of −1 may not be stable at all, since the state at a charge of 0 may lie lower.", "Counting from the valence-band top, the study from r²SCAN's energies, in the same gap, has (+1/0) at 2.57 eV; (0/−1) unsettled at 3.24 eV. That study's energy at a charge of 0 isn't plain r²SCAN's, whose self-interaction tends to spread a carrier. The trapped electron's energy is taken from its orbital, as calculated in the same structure without that carrier. Not all of that study's levels are settled.", "At a charge of +1, it has 1 S at 1.42 Å. At a charge of −1, it has 4 Mg at 1.91 to 2.11 Å.", "With self-interaction taken out, the study in r²SCAN traps an electron 1.23 eV from the conduction-band bottom, at a charge of 0. Methods can differ by half an eV or more on such a carrier, even on one structure.", "These further numbers aren't settled. A state at a charge of 0 isn't counted, since a carrier is bound less than in r²SCAN with its self-interaction taken out. If it is counted, then by HSE06's own states, at +1, 0 and −1, the metastable (+1/0) lies 0.34 eV below the conduction-band bottom.", "HSE06 often makes so wide a gap too narrow, by a few tenths of an eV or, in the widest, by over 2 eV, so levels may lie further from one edge or both than is given, and one just inside the true gap may be missed.", "The remaining notes are on the crystal's structure and ground state.", "Learned potentials relaxed some other structures of this formula and put them higher, and DFT didn't calculate them, so one may still be lower."]}, "run_times": {"this_property": ["Our DFT code, r²SCAN single point (2 atoms, 6×6×6 k-mesh): 3 s on 4 vCPUs (Intel Xeon).", "Our DFT code, HSE06 single point with band energies (2 atoms, 5×5×5 k-mesh, bands at 3 k-points): 2 s on 16 vCPUs (AMD EPYC 9R45).", "Our DFT code, r²SCAN single point with band energies (2 atoms, 8×8×8 k-mesh, bands at 4 k-points): 6 s on 4 vCPUs (Intel Xeon).", "Our DFT code, r²SCAN DFPT Γ-point phonons, permittivity and Born charges with their ground state (2 atoms, 6×6×6 k-mesh, 6×6×6 k-mesh for the density and further k-points of its own for the field's response): 13 s on 4 vCPUs (Intel Xeon).", "pydefect, finite-size charge corrections, 15 runs: 1 to 3 s each on 4 vCPUs, summing to 29 s.", "Its runs, timed or not, include those on the perfect crystal, and the semilocal search for the defect's structures."]}}